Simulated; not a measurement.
{"series": "Ions by the loss of NMe3 from Zn(NMe3)X2, in the gas", "what_changes": "the ligand X", "about": "These values are gathered from the members' own records, and the series may have further members that aren't given here. A pair of members is compared in the methods that have both. The methods disagree on it if two put it in opposite orders, each by more than any stated margin, and it's otherwise too close to tell if one is within that margin. Signs are counted likewise. A percentage is null where the mean size is within the margin. Agreement between methods doesn't show that they're right.", "quantities": [{"quantity": "the threshold at 0 K of dissociative ionisation, in eV", "methods_and_checks": ["A threshold is the least energy that an electron has to bring for the parts at rest, with no barrier or resonance calculated, and a negative one means that the step gives out energy. Single points in PySCF, in a triple-zeta basis with diffuse functions (quadruple zeta for CCSD(T)), on ωB97X-D3(BJ) structures, with a shared spin–orbit shift and, unless the value is vertical, zero-point energy. A member may never have been made. Each ion has the lowest form that any start reached. Other isomers weren't searched for, and may lie lower. The check that follows covers only the members that are marked as within it. On 16 measured thresholds of dissociative ionisation (of halomethanes, three hydrides and three carbonyls), ωB97M-V is off by a mean of 0.25 eV (2.1%), which passes the limit of 3% that was set beforehand, as do its trends."], "members": [{"member": "e⁻ + ZnMe2(NMe3) → ZnMe2⁺ + NMe3 + 2 e⁻ (X = Me)", "ωB97M-V": 9.43, "PBE0-D3(BJ)": 9.17, "r²SCAN-D4": 9.15, "B2GP-PLYP-D3(BJ)": 9.33}, {"member": "e⁻ + ZnEt2(NMe3) → ZnEt2⁺ + NMe3 + 2 e⁻ (X = Et)", "ωB97M-V": 8.64, "PBE0-D3(BJ)": 8.32, "r²SCAN-D4": 8.26, "B2GP-PLYP-D3(BJ)": 8.55}, {"member": "e⁻ + ZnCl2(NMe3) → ZnCl2⁺ + NMe3 + 2 e⁻ (X = Cl)", "ωB97M-V": 12.8, "PBE0-D3(BJ)": 12.49, "r²SCAN-D4": 12.34, "B2GP-PLYP-D3(BJ)": 12.83}], "agreement": {"margin": 0.05, "all methods": {"on_each_member's_sign": {"agree": 3, "disagree": 0}, "on_each_pair's_order": {"agree": 3, "disagree": 0}}, "PBE0-D3(BJ) against ωB97M-V": {"on_each_member's_sign": {"agree": 3, "disagree": 0}, "on_each_pair's_order": {"agree": 3, "disagree": 0}, "mean_difference": -0.297, "mean_absolute_difference_as_percent_of_the_mean_size": 2.9, "mean_absolute_difference_in_changes_between_members_as_percent_of_their_mean_size": 1.4}, "r²SCAN-D4 against ωB97M-V": {"on_each_member's_sign": {"agree": 3, "disagree": 0}, "on_each_pair's_order": {"agree": 3, "disagree": 0}, "mean_difference": -0.373, "mean_absolute_difference_as_percent_of_the_mean_size": 3.6, "mean_absolute_difference_in_changes_between_members_as_percent_of_their_mean_size": 4.3}, "B2GP-PLYP-D3(BJ) against ωB97M-V": {"on_each_member's_sign": {"agree": 3, "disagree": 0}, "on_each_pair's_order": {"agree": 3, "disagree": 0}, "mean_difference": -0.0533, "mean_absolute_difference_as_percent_of_the_mean_size": 0.7, "mean_absolute_difference_in_changes_between_members_as_percent_of_their_mean_size": 3.1}}}]}